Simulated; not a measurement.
{"formula": "Na2ZnSi2S6", "space_group": "Cc", "property": "relaxed structure and formation energy", "method": {"name": "r²SCAN", "program": "dft", "known_error": "On compounds other than oxides and halides in our tests, it missed measured formation enthalpies by 0.06 eV per atom and volumes by 1.6% on average. Its competing phases and elements may have used any of our builds. Put on one zero, their energies agreed within 0.13 meV per atom in nine of ten, but about one magnetic run in fifty ended in another state."}, "notes": ["A learned potential took the relaxation's first steps, and DFT finished it. No distortion of lower symmetry was looked for, except any that an order of spins or orbitals brings, so the crystal may be unstable against one.", "The hull is built from a list of measured and predicted phases of these elements, in the same method. Most of those were relaxed by a learned potential and then loosely by DFT, which in a few left the potential's cell as it was.", "A label such as Na1 counts that element's sites, in the structure's order.", "The formation energy is relative to bcc Na, hcp Zn, diamond Si and orthorhombic S₈.", "Our list of phases has no other structure of this formula, so none was compared.", "The gap in r²SCAN is typically 20 to 30% too narrow, by our tests."], "values": {"formation_energy_eV_per_atom": -1.047, "energy_above_hull_meV_per_atom": 3, "cohesive_energy_eV_per_atom": 3.84, "band_gap_eV": 3.67, "gap_is_direct": false, "least_direct_gap_eV": 3.73, "density_g_per_cm3": 2.43, "volume_Å3_per_atom": 22.34, "magnetic_order": "none", "dimensions_of_bonding": 3, "is_polar": true, "nearest_neighbours_Å": {"Si–S": 2.08, "Zn–S": 2.34, "Na–S": 2.78}, "neighbours": {"Na1": "6 S at 2.78 to 3.21 Å", "Na2": "5 S at 2.81 to 2.99 Å", "Zn": "4 S (1 at 2.34 and 3 at 2.35 Å) [ZnS₄ tetrahedron, angles 103 to 117°]", "Si1 and Si2": "4 S at 2.08 to 2.19 Å [SiS₄ tetrahedron, angles 100 to 115°]", "S1 and S4": "1 Si at 2.10 Å, 1 Zn at 2.34 to 2.35 Å (Si–S–Zn 107 to 108°) and 2 Na at 2.78 to 3.12 Å", "S2 and S6": "2 Si at 2.17 to 2.19 Å (107 to 110° apart) and 2 Na at 2.85 to 3.08 Å", "S3": "1 Si at 2.09 Å, 1 Zn at 2.35 Å (Si–S–Zn 99°) and 2 Na at 2.83 and 3.21 Å", "S5": "1 Si at 2.08 Å, 1 Zn at 2.35 Å (Si–S–Zn 106°) and 1 Na at 2.87 Å"}, "shortest_distances_of_other_pairs_Å": {"Zn–Si": 3.38, "Si–Si": 3.5, "Na–Si": 3.67}, "lowest_mixture_of_other_formulas": [{"formula": "Na2Si2S5", "space_group": "Cmcm", "share_of_atoms": 0.818, "formation_energy_eV_per_atom": -1.066, "structure_is_from": "the Materials Project"}, {"formula": "ZnS", "space_group": "F-43m", "share_of_atoms": 0.182, "formation_energy_eV_per_atom": -0.982, "structure_is_from": "the Materials Project"}], "energy_above_that_mixture_meV_per_atom": 3}, "structure": {"cell": {"a": 7.268, "b": 12.15, "c": 11.339, "beta": 100.98}, "sites": [["Na", "4a", 0, 0.0073, 0], ["Na", "4a", 0.1123, 0.3, 0.6345], ["Zn", "4a", 0.1676, 0.2439, 0.2922], ["Si", "4a", 0.0407, 0.3599, 0.0178], ["Si", "4a", 0.3714, 0.0236, 0.7666], ["S", "4a", 0.1158, 0.054, 0.2745], ["S", "4a", 0.1165, 0.4316, 0.8584], ["S", "4a", 0.2905, 0.3304, 0.1389], ["S", "4a", 0.3654, 0.2778, 0.4775], ["S", "4a", 0.3745, 0.1883, 0.8167], ["S", "4a", 0.3967, -0.0005, 0.0802]], "relaxed_in": "r²SCAN", "before_relaxation": {"source": "a guess, made by putting other elements into another crystal's structure, and relaxing or resizing it with learned potentials", "space_group": "Cc", "cell": {"a": 7.273, "b": 12.215, "c": 11.356, "beta": 101.09}, "sites": [["Na", "4a", 0, 0.0111, 0], ["Na", "4a", 0.1111, 0.299, 0.638], ["Zn", "4a", 0.1628, 0.2427, 0.2912], ["Si", "4a", 0.0385, 0.3598, 0.0175], ["Si", "4a", 0.3689, 0.0232, 0.7659], ["S", "4a", 0.1123, 0.0538, 0.2728], ["S", "4a", 0.1148, 0.4313, 0.8587], ["S", "4a", 0.2871, 0.3284, 0.1392], ["S", "4a", 0.3584, 0.2751, 0.4774], ["S", "4a", 0.3729, 0.1868, 0.8173], ["S", "4a", 0.3986, 0.0002, 0.0805]]}}, "notes_on_the_results": {"notes": ["Through its 6 S, Na1 shares edges with 2 Si, and corners with 6 Na (Na–S–Na 84 to 139°), 4 Zn and 4 Si. Through its 5 S, Na2 shares an edge with 1 Si, and corners with 4 Na (Na–S–Na 84 to 121°), 3 Zn and 5 Si. Through its 4 S, Zn shares corners with 7 Na and 4 Si. Through its 4 S, Si1 shares an edge with 1 Na, and corners with 6 Na, 2 Zn and 2 Si (Si–S–Si 107 to 110°). Through its 4 S, Si2 shares edges with 2 Na, and corners with 3 Na, 2 Zn and 2 Si (Si–S–Si 107 to 110°).", "The relaxed crystal is itself among the listed phases, one built by analogy with a form of Na₂ZnGe₂S₆.", "No moments survive from a start with parallel spins.", "The band gap is indirect, from Γ to a point near k = (0.16, 0, −0.28). At their nearest, the two edges' k-points lie 0.19 Å⁻¹ apart. The least direct gap lies at a point near k = (0.15, 0, −0.19). Here k is in the reciprocal axes of the conventional cell."]}, "run_times": {"relaxation_and_ground_state": ["The learned potential PET-MAD, first guess at the structure, which DFT may not use (22 atoms): 9 s on 4 vCPUs (Intel Xeon).", "r²SCAN single point, 2 runs (22 atoms): 13 s (81 k-points) and 14 s (24 k-points, spin-polarised) on 16 vCPUs (Intel Xeon).", "r²SCAN relaxation (22 atoms, 24 k-points, 5 steps): 17 s on 16 vCPUs (Intel Xeon).", "r²SCAN single point with band energies, 3 runs (22 atoms, 24 k-points): from 7 s (bands at 30 k-points) to 1.7 min (bands at 77 k-points) on 16 vCPUs, summing to 2.2 min.", "Together these used 47 vCPU-minutes."]}}